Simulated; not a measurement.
{"material": "MgB₂ on Si(111)", "family": "metallic compounds on silicon and germanium", "design": {"semiconductor": "Si", "face": "(111)", "contact": "MgB2"}, "name": "MgB₂ on Si(111)", "semiconductor": "Si", "semiconductor_face": "(111)", "contact": "MgB2", "contact_structure": "relaxed from COD 1000026", "contact_space_group": "P6/mmm", "spin": "none, so any magnetic order is left out", "terminating_element": null, "segregated_element": null, "method": "Periodic cells of alternating semiconductor and contact, each with two interfaces and its own orientation of the contact, which takes the strain. The learned potential PET-MAD chose each cell's endings and arrangement. Our DFT code then relaxed all but the semiconductor's middle in r²SCAN (PAW, 480 eV). A barrier joins r²SCAN's Fermi level to the bulk's HSE06 band edges through the electrostatic potential in that middle, with spin–orbit coupling in the valence edge. It and the interface energy are means of the cell's two interfaces. The interface energy is against the bulk semiconductor and the strained contact, whose strain energy is the learned potential's, at the chemical potentials given, which are in the middle of any range that is left free, and against the pure element for any added atoms. That with no reservoir has each cell at the potentials that favour it least, of those that the two crystals allow. A relaxation has settled once its forces are under 0.12 eV/Å and the next step promises under 0.03 eV, or once they are under 0.35 eV/Å and two steps have gained under 0.03 eV.", "check_against_measurements": {"summary": "This method failed its comparison with measurements on such contacts. Against published barriers of 12 compound contacts on Si and Ge, half of them sputtered nitrides and most with one reading, it was 0.30 eV off (root mean square). The difference between two contacts was 0.36 eV off, which is worse than the 0.26 eV of predicting none, and had the right sign in only 7 of 18 pairs that differ by 0.2 eV or more. Three of the nitrides, including the worst miss, had an amorphous layer at the interface, which the calculation lacks, but it fails without them too. SiGe and interface energies are unchecked. So these values are this method's, and aren't known to be a real contact's.", "properties": {}}, "notes": ["with one cell, the barrier is that of the arrangement found, and another search could give a different one", "every interface is clean and at 0 K; the search lets the outer 3 to 4 Å of each crystal mix, which for a reactive metal can take up most or all of the contact, as that may be only 11 Å thick", "the search is short and can miss the lowest arrangement, and the barriers have no image lowering or band bending", "the k-mesh is shifted to leave out the zone's centre, so states at a band's very edge aren't sampled; a negative barrier means that the Fermi level lies in the band, and its size is rough", "VASP supplied the band edges' small steps from the k-mesh to the true extrema, and the spin–orbit shift"], "electron_barrier_eV": 0.27, "hole_barrier_eV": 0.85, "hse06_band_gap_eV": 1.12, "interface_energy_J_per_m2": 1.38, "interface_energy_with_no_reservoir_J_per_m2": 1.68, "values_are": "means over the cells", "cells_without_a_result": 0, "barrier_standard_error_eV": 0.14, "barrier_standard_error_is": "from the 0.14 eV by which such a contact's cells usually scatter", "chemical_potentials_against_the_elements_eV": {"Si": 0.0, "Mg": -0.27, "B": -0.14}, "cells": [{"contact_face": "(0001)", "contact_strains_percent": [-4.3, -4.3], "area_angstrom2": 89.7, "formula": "B96Mg60Si112", "electron_barrier_eV": 0.27, "hole_barrier_eV": 0.85, "interface_energy_J_per_m2": 1.38, "k_mesh": [4, 4, 1], "largest_force_eV_per_angstrom": 0.108, "relaxation_settled": true, "thickest_mixed_layer_angstrom": 0.0, "contact_atoms": 156, "contact_atoms_over_3.6_angstrom_from_the_semiconductors": 132, "structure_from_the_learned_potential": {"lattice_angstrom": [[-1.923, 9.993, 0.0], [-7.693, -6.662, 0.0], [-0.991, -1.778, 41.427]], "species": ["B", "B", "B", "B", "B", "B", "B", "B", "B", "B", "B", "B", "B", "B", "B", "B", "B", "B", "B", "B", "B", "B", "B", "B", "Mg", "Mg", "Mg", "Mg", "Mg", "Mg", "Mg", "Mg", "Mg", "Mg", "Mg", "Mg", "Si", "Si", "Si", "Si", "Si", "Si", "Si", "Si", "Si", "Si", "Si", "Si", "Si", "Si", "Si", "Si", "Si", "Si", "Si", "Si", "Si", "Si", "Si", "Si", "Si", "Si", "Si", "Si", "Si", "Si", "Si", "Si", "Si", "Si", "Si", "Si", "Si", "Si", "Si", "Si", "Si", "Si", "Si", "Si", "Si", "Si", "Si", "Si", "Si", "Si", "Si", "Si", "Si", "Si", "Si", "Si", "Si", "Si", "Si", "Si", "Si", "Si", "Si", "Si", "Si", "Si", "Si", "Si", "Si", "Si", "Si", "Si", "Si", "Si", "Si", "Si", "Si", "Si", "Si", "Si", "Si", "Si", "Si", "Si", "Si", "Si", "Si", "Si", "Si", "Si", "Si", "Si", "Si", "Si", "Si", "Si", "Si", "Si", "Si", "Si", "Si", "Si", "Si", "Si", "Si", "Si", "Si", "Si", "Si", "Si", "Si", "Si", "Mg", "Mg", "Mg", "Mg", "Mg", "Mg", "Mg", "Mg", "Mg", "Mg", "Mg", "Mg", "B", "B", "B", "B", "B", "B", "B", "B", "B", "B", "B", "B", "B", "B", "B", "B", "B", "B", "B", "B", "B", "B", "B", "B", "Mg", "Mg", "Mg", "Mg", "Mg", "Mg", "Mg", "Mg", "Mg", "Mg", "Mg", "Mg", "B", "B", "B", "B", "B", "B", "B", "B", "B", "B", "B", "B", "B", "B", "B", "B", "B", "B", "B", "B", "B", "B", "B", "B", "Mg", "Mg", "Mg", "Mg", "Mg", "Mg", "Mg", "Mg", "Mg", "Mg", "Mg", "Mg", "B", "B", "B", "B", "B", "B", "B", "B", "B", "B", "B", "B", "B", "B", "B", "B", "B", "B", "B", "B", "B", "B", "B", "B", "Mg", "Mg", "Mg", "Mg", "Mg", "Mg", "Mg", "Mg", "Mg", "Mg", "Mg", "Mg"], "cartesian_positions_angstrom": [[-1.67, 1.048, -15.537], [-1.996, 2.727, -15.524], [-7.746, -6.171, -15.524], [-6.463, -5.05, -15.504], [-2.957, -0.074, -15.507], [-8.397, -2.818, -15.502], [-3.603, 3.277, -15.502], [-2.628, -1.736, -15.495], [-7.745, 1.603, -15.489], [-6.786, -3.381, -15.492], [-5.509, 5.497, -15.482], [-8.722, -1.159, -15.486], [-5.835, -0.617, -15.481], [-4.879, 2.163, -15.482], [-9.344, 2.15, -15.486], [-2.627, 6.049, -15.48], [-4.564, 0.49, -15.473], [-2.948, 7.7, -15.475], [-5.509, -2.272, -15.46], [-6.78, 4.388, -15.462], [-6.469, 2.714, -15.461], [-3.918, 4.944, -15.458], [-7.431, -0.056, -15.449], [-3.905, -2.841, -15.445], [-8.092, -4.502, -13.954], [-1.34, -0.606, -13.921], [-3.259, 1.602, -13.91], [-8.085, 3.283, -13.854], [-2.318, 4.374, -13.836], [-7.125, -1.728, -13.786], [-5.208, -3.951, -13.778], [-4.213, -1.166, -13.773], [-9.028, 0.504, -13.764], [-5.18, 3.833, -13.735], [-6.152, 1.049, -13.727], [-4.223, 6.612, -13.71], [-5.736, 5.538, -11.486], [-1.91, 5.58, -11.477], [-7.682, 2.176, -11.475], [-1.985, -1.15, -11.474], [-5.762, -1.104, -11.464], [-3.857, 2.28, -11.466], [-7.621, -4.447, -11.441], [-1.938, 9.96, -10.644], [-1.884, 3.338, -10.63], [-3.855, 0.041, -10.615], [-5.792, 3.332, -10.593], [-5.722, -3.324, -10.593], [-7.68, -0.015, -10.589], [-3.836, 6.648, -10.577], [-1.923, 9.985, -8.274], [-1.913, 3.34, -8.267], [-3.844, 0.012, -8.254], [-5.751, -3.328, -8.239], [-5.769, 3.337, -8.239], [-7.687, -0.001, -8.233], [-3.844, 6.661, -8.228], [-1.914, 1.116, -7.473], [-7.698, 4.44, -7.466], [-7.684, -2.224, -7.463], [-3.837, 4.438, -7.461], [-1.918, 7.776, -7.461], [-5.765, 1.114, -7.46], [-3.839, -2.209, -7.458], [-7.693, -2.221, -5.104], [-1.923, 7.773, -5.104], [-5.77, 1.11, -5.104], [-7.693, 4.442, -5.104], [-1.923, 1.11, -5.104], [-3.846, 4.442, -5.104], [-3.846, -2.221, -5.104], [-5.77, -1.11, -4.318], [-7.693, 2.221, -4.318], [-3.846, 2.221, -4.318], [-5.77, 5.552, -4.318], [-7.693, -4.442, -4.318], [-1.923, 5.552, -4.318], [-1.923, -1.11, -4.318], [-5.77, -1.11, -1.963], [-7.693, 2.221, -1.963], [-3.846, 2.221, -1.963], [-5.77, 5.552, -1.963], [-7.693, -4.442, -1.963], [-1.923, 5.552, -1.963], [-1.923, -1.11, -1.963], [-3.846, 0.0, -1.178], [-5.77, 3.331, -1.178], [-1.923, 3.331, -1.178], [-3.846, 6.662, -1.178], [-5.77, -3.331, -1.178], [-7.693, 0.0, -1.178], [-1.923, 9.993, -1.178], [-3.846, 0.0, 1.178], [-5.77, 3.331, 1.178], [-1.923, 3.331, 1.178], [-3.846, 6.662, 1.178], [-5.77, -3.331, 1.178], [-7.693, 0.0, 1.178], [-1.923, 9.993, 1.178], [-1.923, 1.11, 1.963], [-3.846, 4.442, 1.963], [-7.693, -2.221, 1.963], [-1.923, 7.773, 1.963], [-3.846, -2.221, 1.963], [-5.77, 1.11, 1.963], [-7.693, 4.442, 1.963], [-1.923, 1.11, 4.318], [-3.846, 4.442, 4.318], [-7.693, -2.221, 4.318], [-1.923, 7.773, 4.318], [-3.846, -2.221, 4.318], [-5.77, 1.11, 4.318], [-7.693, 4.442, 4.318], [-7.693, -4.442, 5.104], [-1.923, 5.552, 5.104], [-5.77, -1.11, 5.104], [-7.693, 2.221, 5.104], [-1.923, -1.11, 5.104], [-3.846, 2.221, 5.104], [-5.77, 5.552, 5.104], [-5.781, -1.11, 7.457], [-3.849, 2.22, 7.458], [-5.778, 5.539, 7.462], [-1.933, 5.553, 7.46], [-1.923, -1.11, 7.464], [-7.695, -4.446, 7.466], [-7.706, 2.22, 7.471], [-3.853, -0.003, 8.229], [-3.863, 6.658, 8.239], [-1.925, 3.333, 8.238], [-5.769, -3.327, 8.24], [-7.704, -0.005, 8.249], [-5.77, 3.314, 8.253], [-7.702, -6.66, 8.278], [-3.849, 0.003, 10.58], [-5.769, -3.322, 10.594], [-3.896, 6.642, 10.596], [-1.921, 3.352, 10.597], [-7.742, 0.0, 10.607], [-5.757, 3.281, 10.615], [-7.702, -6.648, 10.651], [-7.643, 4.454, 11.442], [-1.998, 7.747, 11.46], [-3.847, 4.425, 11.467], [-1.968, 1.154, 11.467], [-7.691, -2.22, 11.47], [-5.79, 1.04, 11.48], [-3.862, -2.197, 11.482], [-4.253, -0.172, 13.71], [-2.332, 5.39, 13.728], [-3.288, 2.613, 13.739], [-7.126, -0.712, 13.756], [-5.23, -2.953, 13.763], [-4.247, 7.612, 13.771], [-5.235, 4.822, 13.787], [-8.108, -3.508, 13.816], [-6.191, 2.06, 13.864], [-1.371, 0.38, 13.886], [-9.059, 1.504, 13.918], [-8.117, 4.271, 13.944], [-5.535, -1.277, 15.438], [-3.934, 5.934, 15.437], [-2.02, 3.723, 15.442], [-5.539, 6.503, 15.45], [-4.885, 3.168, 15.452], [-4.573, 1.493, 15.454], [-8.745, -0.182, 15.459], [-2.67, -0.729, 15.465], [-8.423, -1.834, 15.464], [-6.825, -2.38, 15.469], [-2.983, 0.942, 15.47], [-3.613, 4.277, 15.471], [-3.941, -1.835, 15.473], [-7.45, 0.929, 15.48], [-2.659, 7.039, 15.479], [-5.849, 0.383, 15.479], [-6.816, 5.394, 15.486], [-1.707, 2.057, 15.486], [-6.502, -4.038, 15.491], [-6.491, 3.725, 15.496], [-2.986, 8.703, 15.497], [-7.795, -5.155, 15.508], [-7.776, 2.604, 15.517], [-9.394, 3.161, 15.52], [-7.142, -0.723, 17.233], [-8.104, 4.281, 17.258], [-9.068, 1.493, 17.251], [-2.337, 5.384, 17.228], [-3.298, 2.613, 17.23], [-8.109, -3.49, 17.239], [-1.382, 0.391, 17.248], [-4.263, 7.604, 17.233], [-5.216, 4.835, 17.232], [-6.175, 2.053, 17.243], [-4.26, -0.166, 17.231], [-5.22, -2.936, 17.234], [-6.824, -2.388, 18.963], [-7.785, 2.607, 18.971], [-8.747, -0.17, 18.963], [-2.016, 3.718, 18.96], [-2.979, 0.942, 18.962], [-7.786, -5.164, 18.969], [-2.979, 8.714, 18.966], [-3.939, 5.939, 18.959], [-4.9, 3.163, 18.961], [-5.862, 0.386, 18.963], [-3.939, -1.833, 18.96], [-6.823, 5.385, 18.966], [-5.542, -1.278, 18.96], [-6.501, 3.719, 18.968], [-7.464, 0.942, 18.966], [-8.427, -1.833, 18.962], [-1.696, 2.055, 18.965], [-6.503, -4.052, 18.967], [-9.389, 3.163, 18.972], [-2.658, 7.048, 18.963], [-3.618, 4.274, 18.96], [-4.579, 1.498, 18.961], [-2.658, -0.723, 18.962], [-5.541, 6.494, 18.96], [-7.145, -0.721, 20.711], [-8.107, 4.276, 20.714], [-9.068, 1.499, 20.713], [-2.337, 5.386, 20.71], [-3.299, 2.61, 20.71], [-8.107, -3.496, 20.712], [-1.376, 0.389, 20.711], [-4.26, 7.606, 20.709], [-5.222, 4.831, 20.711], [-6.183, 2.055, 20.712], [-4.261, -0.166, 20.709], [-5.222, -2.942, 20.711], [-6.824, -2.39, 22.453], [-7.785, 2.606, 22.456], [-8.747, -0.171, 22.452], [-2.015, 3.717, 22.451], [-2.979, 0.942, 22.444], [-7.784, -5.165, 22.452], [-2.977, 8.712, 22.446], [-3.939, 5.936, 22.45], [-4.902, 3.162, 22.453], [-5.864, 0.386, 22.451], [-3.941, -1.836, 22.446], [-6.824, 5.382, 22.456], [-5.543, -1.28, 22.452], [-6.503, 3.717, 22.456], [-7.464, 0.941, 22.455], [-8.426, -1.835, 22.454], [-1.695, 2.054, 22.449], [-6.503, -4.056, 22.456], [-9.386, 3.162, 22.452], [-2.656, 7.047, 22.45], [-3.619, 4.273, 22.451], [-4.581, 1.498, 22.448], [-2.657, -0.725, 22.443], [-5.543, 6.492, 22.45], [-7.146, -0.724, 24.192], [-8.102, 4.277, 24.192], [-9.061, 1.495, 24.182], [-2.335, 5.382, 24.189], [-3.302, 2.615, 24.18], [-8.104, -3.493, 24.189], [-1.372, 0.392, 24.165], [-4.26, 7.598, 24.17], [-5.222, 4.827, 24.191], [-6.185, 2.055, 24.191], [-4.268, -0.167, 24.171], [-5.225, -2.947, 24.189]]}, "structure_relaxed_in_r2scan": {"lattice_angstrom": [[-1.923, 9.993, 0.0], [-7.693, -6.662, 0.0], [-0.992, -1.776, 41.508]], "species": ["B", "B", "B", "B", "B", "B", "B", "B", "B", "B", "B", "B", "B", "B", "B", "B", "B", "B", "B", "B", "B", "B", "B", "B", "Mg", "Mg", "Mg", "Mg", "Mg", "Mg", "Mg", "Mg", "Mg", "Mg", "Mg", "Mg", "Si", "Si", "Si", "Si", "Si", "Si", "Si", "Si", "Si", "Si", "Si", "Si", "Si", "Si", "Si", "Si", "Si", "Si", "Si", "Si", "Si", "Si", "Si", "Si", "Si", "Si", "Si", "Si", "Si", "Si", "Si", "Si", "Si", "Si", "Si", "Si", "Si", "Si", "Si", "Si", "Si", "Si", "Si", "Si", "Si", "Si", "Si", "Si", "Si", "Si", "Si", "Si", "Si", "Si", "Si", "Si", "Si", "Si", "Si", "Si", "Si", "Si", "Si", "Si", "Si", "Si", "Si", "Si", "Si", "Si", "Si", "Si", "Si", "Si", "Si", "Si", "Si", "Si", "Si", "Si", "Si", "Si", "Si", "Si", "Si", "Si", "Si", "Si", "Si", "Si", "Si", "Si", "Si", "Si", "Si", "Si", "Si", "Si", "Si", "Si", "Si", "Si", "Si", "Si", "Si", "Si", "Si", "Si", "Si", "Si", "Si", "Si", "Mg", "Mg", "Mg", "Mg", "Mg", "Mg", "Mg", "Mg", "Mg", "Mg", "Mg", "Mg", "B", "B", "B", "B", "B", "B", "B", "B", "B", "B", "B", "B", "B", "B", "B", "B", "B", "B", "B", "B", "B", "B", "B", "B", "Mg", "Mg", "Mg", "Mg", "Mg", "Mg", "Mg", "Mg", "Mg", "Mg", "Mg", "Mg", "B", "B", "B", "B", "B", "B", "B", "B", "B", "B", "B", "B", "B", "B", "B", "B", "B", "B", "B", "B", "B", "B", "B", "B", "Mg", "Mg", "Mg", "Mg", "Mg", "Mg", "Mg", "Mg", "Mg", "Mg", "Mg", "Mg", "B", "B", "B", "B", "B", "B", "B", "B", "B", "B", "B", "B", "B", "B", "B", "B", "B", "B", "B", "B", "B", "B", "B", "B", "Mg", "Mg", "Mg", "Mg", "Mg", "Mg", "Mg", "Mg", "Mg", "Mg", "Mg", "Mg"], "cartesian_positions_angstrom": [[-1.676, 1.055, -15.505], [-1.985, 2.719, -15.499], [-7.737, -6.166, -15.503], [-6.477, -5.043, -15.507], [-2.939, -0.07, -15.499], [-8.408, -2.821, -15.487], [-3.611, 3.273, -15.5], [-2.63, -1.724, -15.498], [-7.74, 1.608, -15.5], [-6.78, -3.387, -15.486], [-5.52, 5.499, -15.492], [-8.718, -1.167, -15.487], [-5.823, -0.62, -15.499], [-4.865, 2.163, -15.491], [-9.353, 2.161, -15.483], [-2.632, 6.051, -15.478], [-4.566, 0.495, -15.466], [-2.939, 7.705, -15.471], [-5.518, -2.265, -15.479], [-6.775, 4.389, -15.462], [-6.481, 2.717, -15.471], [-3.911, 4.941, -15.45], [-7.439, -0.052, -15.448], [-3.895, -2.84, -15.456], [-8.068, -4.496, -13.945], [-1.345, -0.618, -13.913], [-3.276, 1.615, -13.906], [-8.074, 3.271, -13.863], [-2.311, 4.388, -13.84], [-7.106, -1.718, -13.812], [-5.185, -3.946, -13.81], [-4.222, -1.168, -13.798], [-9.032, 0.492, -13.777], [-5.183, 3.832, -13.76], [-6.165, 1.051, -13.766], [-4.23, 6.608, -13.737], [-5.742, 5.541, -11.487], [-1.917, 5.581, -11.465], [-7.684, 2.186, -11.456], [-1.972, -1.14, -11.442], [-5.767, -1.103, -11.466], [-3.856, 2.267, -11.438], [-7.651, -4.447, -11.409], [-1.934, 9.964, -10.623], [-1.899, 3.345, -10.615], [-3.857, 0.029, -10.61], [-5.787, 3.335, -10.597], [-5.732, -3.326, -10.61], [-7.683, -0.014, -10.596], [-3.841, 6.649, -10.584], [-1.92, 9.987, -8.259], [-1.916, 3.333, -8.253], [-3.846, 0.002, -8.249], [-5.758, -3.332, -8.247], [-5.766, 3.329, -8.238], [-7.685, -0.003, -8.236], [-3.842, 6.659, -8.229], [-1.917, 1.11, -7.468], [-7.692, 4.438, -7.464], [-7.685, -2.225, -7.461], [-3.838, 4.437, -7.459], [-1.916, 7.772, -7.459], [-5.764, 1.109, -7.457], [-3.841, -2.217, -7.458], [-7.693, -2.221, -5.104], [-1.923, 7.773, -5.104], [-5.77, 1.11, -5.104], [-7.693, 4.442, -5.104], [-1.923, 1.11, -5.104], [-3.846, 4.442, -5.104], [-3.846, -2.221, -5.104], [-5.77, -1.11, -4.318], [-7.693, 2.221, -4.318], [-3.846, 2.221, -4.318], [-5.77, 5.552, -4.318], [-7.693, -4.442, -4.318], [-1.923, 5.552, -4.318], [-1.923, -1.11, -4.318], [-5.77, -1.11, -1.963], [-7.693, 2.221, -1.963], [-3.846, 2.221, -1.963], [-5.77, 5.552, -1.963], [-7.693, -4.442, -1.963], [-1.923, 5.552, -1.963], [-1.923, -1.11, -1.963], [-3.846, 0.0, -1.178], [-5.77, 3.331, -1.178], [-1.923, 3.331, -1.178], [-3.846, 6.662, -1.178], [-5.77, -3.331, -1.178], [-7.693, 0.0, -1.178], [-1.923, 9.993, -1.178], [-3.846, 0.0, 1.178], [-5.77, 3.331, 1.178], [-1.923, 3.331, 1.178], [-3.846, 6.662, 1.178], [-5.77, -3.331, 1.178], [-7.693, 0.0, 1.178], [-1.923, 9.993, 1.178], [-1.923, 1.11, 1.963], [-3.846, 4.442, 1.963], [-7.693, -2.221, 1.963], [-1.923, 7.773, 1.963], [-3.846, -2.221, 1.963], [-5.77, 1.11, 1.963], [-7.693, 4.442, 1.963], [-1.923, 1.11, 4.318], [-3.846, 4.442, 4.318], [-7.693, -2.221, 4.318], [-1.923, 7.773, 4.318], [-3.846, -2.221, 4.318], [-5.77, 1.11, 4.318], [-7.693, 4.442, 4.318], [-7.693, -4.442, 5.104], [-1.923, 5.552, 5.104], [-5.77, -1.11, 5.104], [-7.693, 2.221, 5.104], [-1.923, -1.11, 5.104], [-3.846, 2.221, 5.104], [-5.77, 5.552, 5.104], [-5.78, -1.11, 7.454], [-3.849, 2.221, 7.453], [-5.777, 5.543, 7.456], [-1.933, 5.553, 7.455], [-1.924, -1.112, 7.459], [-7.697, -4.444, 7.46], [-7.699, 2.221, 7.463], [-3.853, -0.002, 8.222], [-3.861, 6.658, 8.235], [-1.929, 3.334, 8.23], [-5.771, -3.329, 8.23], [-7.703, -0.004, 8.233], [-5.768, 3.323, 8.243], [-7.698, -6.662, 8.253], [-3.847, -0.004, 10.574], [-5.767, -3.326, 10.584], [-3.887, 6.641, 10.592], [-1.915, 3.348, 10.586], [-7.724, -0.01, 10.588], [-5.753, 3.285, 10.601], [-7.702, -6.659, 10.613], [-7.656, 4.44, 11.389], [-1.973, 7.746, 11.41], [-3.838, 4.423, 11.449], [-1.954, 1.141, 11.423], [-7.684, -2.225, 11.448], [-5.78, 1.047, 11.444], [-3.857, -2.204, 11.464], [-4.262, -0.174, 13.708], [-2.338, 5.386, 13.738], [-3.279, 2.611, 13.738], [-7.132, -0.721, 13.746], [-5.22, -2.939, 13.758], [-4.256, 7.608, 13.769], [-5.218, 4.824, 13.791], [-8.104, -3.492, 13.803], [-6.173, 2.05, 13.848], [-1.377, 0.389, 13.865], [-9.069, 1.495, 13.894], [-8.099, 4.278, 13.914], [-5.54, -1.274, 15.412], [-3.926, 5.931, 15.43], [-2.012, 3.72, 15.416], [-5.549, 6.506, 15.436], [-4.877, 3.168, 15.434], [-4.58, 1.495, 15.436], [-8.733, -0.177, 15.435], [-2.673, -0.727, 15.426], [-8.425, -1.83, 15.449], [-6.82, -2.385, 15.449], [-2.967, 0.942, 15.453], [-3.624, 4.28, 15.467], [-3.929, -1.84, 15.46], [-7.457, 0.94, 15.452], [-2.661, 7.05, 15.464], [-5.84, 0.388, 15.462], [-6.813, 5.387, 15.465], [-1.712, 2.052, 15.465], [-6.51, -4.042, 15.453], [-6.504, 3.729, 15.471], [-2.968, 8.701, 15.474], [-7.784, -5.164, 15.464], [-7.764, 2.606, 15.473], [-9.398, 3.165, 15.47], [-7.138, -0.724, 17.209], [-8.1, 4.278, 17.221], [-9.066, 1.491, 17.219], [-2.336, 5.382, 17.208], [-3.294, 2.61, 17.209], [-8.106, -3.492, 17.212], [-1.378, 0.388, 17.218], [-4.261, 7.603, 17.212], [-5.214, 4.831, 17.211], [-6.172, 2.05, 17.215], [-4.256, -0.17, 17.208], [-5.216, -2.938, 17.21], [-6.827, -2.384, 18.963], [-7.786, 2.609, 18.95], [-8.75, -0.168, 18.958], [-2.018, 3.722, 18.962], [-2.98, 0.945, 18.964], [-7.788, -5.16, 18.954], [-2.981, 8.716, 18.959], [-3.942, 5.941, 18.961], [-4.901, 3.165, 18.958], [-5.864, 0.388, 18.963], [-3.942, -1.831, 18.966], [-6.825, 5.388, 18.958], [-5.534, -1.279, 18.968], [-6.495, 3.719, 18.951], [-7.457, 0.938, 18.956], [-8.418, -1.835, 18.96], [-1.69, 2.054, 18.962], [-6.496, -4.052, 18.957], [-9.382, 3.162, 18.952], [-2.649, 7.046, 18.961], [-3.61, 4.273, 18.958], [-4.573, 1.496, 18.961], [-2.652, -0.724, 18.968], [-5.534, 6.495, 18.961], [-7.143, -0.725, 20.73], [-8.102, 4.276, 20.727], [-9.064, 1.494, 20.728], [-2.333, 5.383, 20.729], [-3.297, 2.612, 20.731], [-8.105, -3.495, 20.731], [-1.374, 0.389, 20.732], [-4.258, 7.602, 20.732], [-5.218, 4.83, 20.728], [-6.179, 2.053, 20.727], [-4.26, -0.168, 20.734], [-5.22, -2.943, 20.731], [-6.829, -2.386, 22.505], [-7.787, 2.61, 22.496], [-8.75, -0.167, 22.503], [-2.021, 3.723, 22.504], [-2.982, 0.946, 22.512], [-7.789, -5.161, 22.502], [-2.979, 8.715, 22.509], [-3.943, 5.939, 22.503], [-4.905, 3.167, 22.498], [-5.866, 0.389, 22.506], [-3.944, -1.834, 22.512], [-6.827, 5.385, 22.498], [-5.538, -1.279, 22.506], [-6.497, 3.718, 22.498], [-7.46, 0.942, 22.5], [-8.421, -1.834, 22.501], [-1.689, 2.054, 22.509], [-6.497, -4.055, 22.502], [-9.382, 3.162, 22.503], [-2.651, 7.046, 22.506], [-3.612, 4.272, 22.501], [-4.576, 1.499, 22.504], [-2.652, -0.725, 22.516], [-5.536, 6.491, 22.502], [-7.146, -0.724, 24.258], [-8.1, 4.276, 24.256], [-9.061, 1.496, 24.251], [-2.333, 5.381, 24.258], [-3.301, 2.614, 24.253], [-8.102, -3.494, 24.256], [-1.37, 0.392, 24.245], [-4.26, 7.598, 24.249], [-5.223, 4.827, 24.26], [-6.185, 2.056, 24.257], [-4.266, -0.166, 24.249], [-5.222, -2.946, 24.256]]}}], "notes_on_the_results": {"notes": ["the search could add or remove atoms at the chemical potentials given, as if from a reservoir, and the interface energy includes what that gained; had the two crystals been their only source, with pure elements left over, the same cells would give 1.68 J/m², or less if those elements reacted in turn"]}, "run_times": ["structure search with the learned potential PET-MAD, 5 runs (104 to 268 atoms): 566 to 1,172 s each on 16 vCPUs (AMD EPYC, Intel Xeon).", "r²SCAN relaxation in our DFT code (268 atoms): 161 s on 16 vCPUs (AMD EPYC).", "r²SCAN single point in our DFT code (268 atoms): 1,162 s on 16 vCPUs (AMD EPYC)."]}